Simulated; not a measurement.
{"formula": "Cr2AlC", "space_group": "P6_3/mmc", "property": "the elastic constants, and the bulk, shear and Young's moduli", "method": {"name": "small strains, starting from the crystal as relaxed in SCAN", "program": "VASP 6.6.1", "run_in": "SCAN", "as_run": ["VASP strained the relaxed crystal, in SCAN."], "in_general": "The cell is strained slightly along each independent direction, its atoms are relaxed, and the elastic constants are read from the stresses, in the ground state's own method and magnetic order. The moduli are Hill's means for a dense polycrystal at 0 K. They say how a perfect crystal gives at first, and nothing of when it yields or breaks. Our DFT code, VASP or ABINIT gives the forces and stresses, and our own scripts fit the constants to them. Outside our DFT code they also relax the atoms, and they correct VASP's stress for its cutoff."}, "notes": ["VASP strained the relaxed crystal, in SCAN."], "structure": {"cell": {"a": 2.846, "c": 12.735}, "sites": [["Cr", "4f", "1/3", "2/3", 0.586], ["Al", "2c", "1/3", "2/3", 0.25], ["C", "2a", 0, 0, 0]], "relaxed_in": "SCAN", "starting_structure": "a calculated one from the Materials Project"}, "values": {"bulk_modulus_in_GPa": 171, "shear_modulus_in_GPa": 134, "Young's_modulus_in_GPa": 319}, "notes_on_the_results": {"notes": ["Elastic constants in GPa (atoms relaxed under strains of about 2%, x along a and y in the plane of a and b, averaged over magnetic domains): C₁₁ = 355, C₁₂ = 70.2, C₁₃ = 84.9, C₃₃ = 344, C₄₄ = 129.", "A polycrystal, by Hill's mean: bulk modulus 171 GPa, shear modulus 134 GPa, Young's modulus 319 GPa, Poisson's ratio 0.19."]}, "run_times": {"this_calculation": ["The learned potential PET-OMat, finite-difference Hessian to precondition DFT's relaxation, 7 runs (16 atoms): 12 to 15 s each on 4 vCPUs (Intel Xeon), summing to 94 s.", "VASP, SCAN relaxation in a fixed cell for the elastic constants, 7 runs (16 atoms, 1,200 k-points, spin-polarised): from 88 min to 3.4 h (both of those: 4 steps) on 32 vCPUs, summing to 17 h.", "Together these used 548 vCPU-hours."]}}